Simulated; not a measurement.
{"formula": "Zr2ON2", "space_group": "P1", "property": "spin–orbit splittings at the band edges", "method": {"name": "r²SCAN with spin–orbit coupling", "program": "dft", "known_error": "In our tests on 11 semiconductors with no atom heavier than tellurium, r²SCAN's split-off energies were typically 5% under the measured ones (in Carrier and Wei, arXiv:cond-mat/0403409), while its gaps are usually too narrow, and its spin splittings have had only one test against measurement (Sakano et al., arXiv:1205.3005)."}, "notes": ["The bands, and so the gap, were made self-consistent with spin–orbit coupling, with no atom moved.", "Coordinates of k are in the reciprocal axes of the conventional cell.", "The remaining notes are on the crystal's structure and ground state.", "The gap in r²SCAN is typically 20 to 30% too narrow, by our tests."], "values": {"r²SCAN_gap_without_the_coupling_eV": 2.11, "r²SCAN_gap_with_the_coupling_eV": 2.1, "valence_top_at": "near k = (0.23, 0.31, −0.27)", "conduction_bottom_at": "Γ", "valence_spin_splitting_meV": 17, "conduction_spin_splitting_meV": 0, "conduction_spin_splitting_coefficient_α_eV_Å": "under 0.05"}, "structure": {"cell": {"a": 8.774, "b": 8.79, "c": 8.79, "alpha": 109.49, "beta": 109.56, "gamma": 109.32}, "sites": [["Zr", "1a", 0, 0, 0], ["Zr", "1a", 0.0025, 0.5022, 0.5137], ["Zr", "1a", 0.0417, 0.324, 0.8], ["Zr", "1a", 0.2159, 0.0271, 0.7511], ["Zr", "1a", 0.2484, 0.782, 0.0385], ["Zr", "1a", 0.258, 0.2833, 0.5302], ["Zr", "1a", 0.2815, 0.5247, 0.3217], ["Zr", "1a", 0.4671, 0.2354, 0.2854], ["Zr", "1a", 0.4917, 0.0663, 0.5678], ["Zr", "1a", 0.5105, 0.5718, 0.0826], ["Zr", "1a", 0.5362, 0.8156, 0.787], ["Zr", "1a", 0.7202, 0.0344, 0.2576], ["Zr", "1a", 0.7394, 0.2707, 0.0391], ["Zr", "1a", 0.7659, 0.7898, 0.5506], ["Zr", "1a", 0.7795, 0.5301, 0.8198], ["Zr", "1a", 0.9617, 0.7491, 0.2928], ["O", "1a", 0.025, 0.5202, 0.2633], ["O", "1a", 0.0266, 0.7916, 0.0854], ["O", "1a", 0.2931, 0.3166, 0.8093], ["O", "1a", 0.4776, 0.7675, 0.9932], ["O", "1a", 0.512, 0.8105, 0.5264], ["O", "1a", 0.5237, 0.5113, 0.3015], ["O", "1a", 0.7878, 0.2691, 0.8032], ["O", "1a", 0.9792, 0.2338, 0.5079], ["N", "1a", 0.0085, 0.5496, 0.7669], ["N", "1a", 0.2084, 0.2526, 0.2672], ["N", "1a", 0.2145, 0.0091, 0.4888], ["N", "1a", 0.2411, 0.5403, 0.0731], ["N", "1a", 0.2613, 0.0147, 0.0034], ["N", "1a", 0.2824, 0.5548, 0.5858], ["N", "1a", 0.4814, 0.0418, 0.8083], ["N", "1a", 0.4887, 0.0023, 0.3095], ["N", "1a", 0.523, 0.3221, 0.574], ["N", "1a", 0.7036, 0.5069, 0.0255], ["N", "1a", 0.7208, 0.2982, 0.2812], ["N", "1a", 0.7411, 0.7366, 0.7665], ["N", "1a", 0.7591, 0.8243, 0.3109], ["N", "1a", 0.7945, 0.0529, 0.0545], ["N", "1a", 0.9764, 0.0554, 0.7761], ["N", "1a", 0.9903, 0.7478, 0.5482]], "relaxed_in": "r²SCAN", "starting_structure": "a calculated one from the Materials Project"}, "ground_state": {"method": "r²SCAN", "program": "dft", "energy_above_hull_meV_per_atom": 0, "magnetic_order": "none"}, "notes_on_the_results": {"notes": ["Without the coupling, neither edge is a threefold level that lies clear of the other bands, so no split-off energy is given.", "Spins at the valence edge: the band's two branches lie 17 meV apart, with their spins roughly along [1 2 −3]. The edge is a valley away from the k-points at which time reversal makes them meet, so it has no linear coefficient. Of such points the band comes nearest to the edge at the zone-boundary point k = (0.5, 0.5, −0.5), 26 meV lower, near which its branches part by 2αk, with α of 0.08 eV Å roughly along [3 2 2] and next to nothing across it.", "Spins at the conduction edge: the band's two branches lie within 1 meV of each other. Near Γ they have no splitting that is linear in k, or one with a coefficient under 0.05 eV Å. The fit gives about 0.014, which is too small to be resolved here."]}, "run_times": {"this_property": ["r²SCAN+SOC single point with band energies (40 atoms, 3×3×3 k-mesh, with a search for the band edges over many further k-points): 4.4 min on 16 vCPUs (AMD EPYC)."]}}